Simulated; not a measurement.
{"formula": "Pb3SnTe4", "space_group": "P4/mmm", "property": "surface energy and band edges", "of": {"face": "(0 0 1)", "termination": "half a plane of SnTe, with PbTe at 3.20 Å beneath it as cut"}, "method": {"name": "r²SCAN+rVV10 on a slab", "program": "dft"}, "notes": ["The cut leaves half of one plane on each side, and a face that ends in a whole plane can have very different values.", "The cut breaks 14.4 Sn–Te (3.18 to 3.23 Å) and 4.8 Pb–Te (3.22 Å) bonds per nm², for the two new faces together.", "The slab is bare and stoichiometric. A learned potential (PET-OMat) chose its cut and starting positions, from which r²SCAN+rVV10 relaxed it.", "The values leave out spin–orbit coupling.", "The remaining notes are on the crystal's structure and ground state.", "Without spin–orbit coupling, the gap in r²SCAN+rVV10 of a compound of Pb, Bi or Po can be far wider than the real one, as it is in PbTe and Bi₂Te₃.", "With spin–orbit coupling a gap in r²SCAN+rVV10 is usually too narrow, so it needn't be nearer the real one than the gap without."], "caution": "Some of these results are doubtful; see the notes after them.", "structure": {"cell": {"a": 4.563, "c": 12.904}, "sites": [["Pb", "1a", 0, 0, 0], ["Pb", "2h", 0.5, 0.5, 0.2508], ["Sn", "1b", 0, 0, 0.5], ["Te", "1c", 0.5, 0.5, 0], ["Te", "1d", 0.5, 0.5, 0.5], ["Te", "2g", 0, 0, 0.2534]], "relaxed_in": "r²SCAN+rVV10", "starting_structure": "a calculated one from the Materials Project", "slab": {"atoms": 16, "thickness_A": 12.9, "surface_cell": {"a": 4.56, "b": 9.13, "gamma": 90.0}}}, "values": {"surface_energy_J_per_m2": null, "ionisation_energy_eV": null, "electron_affinity_eV": null}, "ground_state": {"method": "r²SCAN+rVV10", "program": "dft", "energy_above_hull_meV_per_atom": 5, "magnetic_order": "none"}, "notes_on_the_results": {"notes": ["More than 3.5 Å below the face, neighbouring atoms move 0.5 Å against each other as the slab relaxes, so it may no longer be a piece of this crystal. So its figures are unreliable, and none is given as a value."], "on_the_method": {"known_error": "None applies, since it gives no value."}}, "run_times": {"this_property": ["The learned potential PET-OMat, first guess at the structure, which DFT may not use (8 atoms): 9 s on 4 vCPUs (Intel Xeon).", "The learned potential PET-OMat, screening and relaxations of candidate slabs, 3 runs (at most 128 atoms): from 29 s (1 face) to 3.4 min (14 faces) on 16 vCPUs, summing to 5.0 min.", "r²SCAN+rVV10 relaxation in a fixed cell, 2 runs (8 k-points, cell with vacuum): 4 s (32 atoms, 4 steps) and 5 s (48 atoms, 6 steps) on one H100 GPU.", "r²SCAN+rVV10 relaxation in a fixed cell, 5 runs (cell with vacuum): from 9 s (8 atoms, 25 k-points, 4 steps) to 66 s (16 atoms, 15 k-points, 7 steps) on 4 vCPUs, summing to 2.5 min.", "r²SCAN+rVV10 relaxation in a fixed cell, 6 runs (cell with vacuum): from 49 s (32 atoms, 8 k-points, 6 steps) to 2.7 min (96 atoms, 4 k-points, 5 steps) on 16 vCPUs (AMD EPYC), summing to 9.1 min.", "r²SCAN+rVV10 single point, 15 runs: from 6 s (8 atoms, 147 k-points) to 48 s (16 atoms, 110 k-points) on 4 vCPUs, summing to 6.0 min.", "r²SCAN+rVV10 single point, 4 runs (cell with vacuum): from 3 s (16 atoms, 49 k-points) to 5 s (48 atoms, 15 k-points) on one H100 GPU, summing to 17 s.", "r²SCAN+rVV10 single point, 9 runs (cell with vacuum): from 19 s (32 atoms, 6 k-points) to 2.6 min (96 atoms, 10 k-points) on 16 vCPUs (AMD EPYC), summing to 9.0 min.", "r²SCAN+rVV10 single point with band energies, 6 runs (cell with vacuum): from 13 s (16 atoms, 49 k-points, bands at 17 k-points) to 4.3 min (96 atoms, 10 k-points, bands at 10 k-points) on 16 vCPUs (AMD EPYC), summing to 12 min.", "r²SCAN+rVV10 single point with band energies, 2 runs (8 atoms, bands at 1 k-point): 6 s (147 k-points) and 7 s (72 k-points) on 4 vCPUs (Intel Xeon 6975P-C).", "HSE06 single point with band energies (8 atoms, 72 k-points, bands at 1 k-point): 33 s on 16 vCPUs (Intel Xeon).", "HSE06 single point, 5 runs (cell with vacuum): from 28 s (8 atoms, 16 k-points) to 43 min (32 atoms, 6 k-points) on 16 vCPUs (AMD EPYC), summing to 1.7 h.", "HSE06 single point (64 atoms, 3 k-points, cell with vacuum): 2.0 h on 32 vCPUs (Intel Xeon).", "Together these used 99 vCPU-hours and 26 s of an H100.", "These runs were for 7 cuts of its faces together."]}}